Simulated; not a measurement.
{"formula": "NbCoCuAl", "space_group": "F-43m", "property": "altermagnetism and spin splitting", "method": {"name": "r²SCAN", "program": "dft", "known_error": "Its classing of a given order agreed with a second analysis for all 137 antiferromagnets in our tests, so it is as sure as the calculated order and structure."}, "notes": ["In the calculated order, spins are opposed in half of the Co–Co pairs at 4.23 Å and in all at 5.99 Å. The real crystal's pattern can be another.", "The remaining notes are on the crystal's structure and ground state.", "r²SCAN puts the magnetic metals Cr, Fe and Co too low in energy beside many of their compounds, so one that has been made can seem unstable, most of all where that element is among its competing phases."], "caution": "The crystal's structure or ground state is in some doubt; see the notes after the results.", "structure": {"cell": {"a": 5.989}, "sites": [["Nb", "4a", 0, 0, 0], ["Co", "4c", 0.25, 0.25, 0.25], ["Cu", "4d", 0.75, 0.75, 0.75], ["Al", "4b", 0.5, 0.5, 0.5]], "relaxed_in": "r²SCAN", "starting_structure": "a calculated one from the Open Quantum Materials Database"}, "values": {"is_altermagnet": false, "largest_spin_moment_within_a_sphere_μB": 1.01}, "ground_state": {"method": "r²SCAN", "program": "dft", "energy_above_hull_meV_per_atom": 110, "magnetic_order": "antiferromagnetic"}, "notes_on_the_results": {"notes": ["It isn't an altermagnet, since a translation takes one spin's atoms to the other's, which makes the two spins' bands the same at every k-point. None of the orders that were searched is one.", "The remaining notes are on the crystal's structure and ground state.", "Only some starts reach its moments, and DFT often gives such a metal moments that the real one lacks, so this one's may not be real.", "In its magnetic order, a distortion shifts atoms by up to 0.01 Å, which is averaged out in the structure that is given."]}}